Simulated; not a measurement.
{"material": "amorphous SiO₂/largely crystalline HfO₂ with an oxide layer of 75% V and 25% Sc", "family": "dipole layers between amorphous silica and largely crystalline hafnia", "design": {"dopant": "V", "codopant": "Sc", "share": 25}, "added_cations_1e14_per_cm2": {"Sc": 1.81, "V": 5.44}, "method": "Learned potentials made this structure. NEP89 quenched the two films, and PET-MAD relaxed them, and then, with every mass set to 25 u, melted the middle of the stack at 5000 K, held it at 3200 K for 4.5 ps, cooled it to 1400 K in 9 ps and then to 100 K, and relaxed it. r²SCAN at 500 eV (PAW, Γ point, dipole correction) then relaxed it for up to 12 steps, towards 0.12 eV/Å. Atoms tagged 0 stayed where the potentials put them, and those tagged 2 moved as one body. The undoped stacks' and crystalline oxides' values were calculated beforehand in the DFT code, with the same PAW files. A threshold shift is the vacuum step of a blank, which is the same stack with a layer of HfO₂, less this stack's.", "check_against_measurements": "This method missed its check: for six elements, differences between mean shifts were 0.32 V off, where 0.25 was allowed and predicting no change gives 0.44. That supports a large change's direction, and not its size. The other quantities are unchecked. Measured with Sc alone, in other stacks: −0.05 V for a whole film of its oxide, with fixed charge taken out (Adachi et al., ECS Transactions 11(4), 157, 2007). No measured shift was compared for V.", "limits": "There is no silicon channel, gate metal or fixed charge, and the layer was put at the interface by hand. The potentials have no explicit long-range electrostatics. PET-MAD's energies favour large dipoles more than r²SCAN's do, so it probably exaggerates differences between layers. The slab's free faces can set its gap. The melt's height is fixed by an assumed volume for each oxide, which the added thickness mostly repeats.", "note": "This is one small glass. Its step scatters from glass to glass by 0.6 to 1.2 V, depending on the layer, so only the mean of many is a prediction. A state's shares are as the DFT code divides it among the atoms, and another division would give other shares.", "zero_of_the_shifts": "The blank only adds HfO₂ to HfO₂, which should shift nothing, yet its vacuum step lies 0.26 ± 0.05 V from that of the stack with no layer, for an unknown cause. So the zero of these shifts is unsure by about that much, and those from the blank were mostly more negative than the measured ones. This layer's mean shift is negative from the blank and positive from the stack with no layer, so the calculation doesn't show which way it moves a threshold.", "threshold_shift_of_all_cells_V": {"mean": -0.127, "standard_error": 0.072, "cells": 121, "mean_from_the_stack_with_no_layer": 0.141}, "r2SCAN": {"vacuum_step_hafnia_less_silica_eV": -1.544, "slab_gap_eV": 2.092, "highest_filled_state_shares": {"O": 0.93, "Si": 0.0, "Hf": 0.07, "V": 0.0, "Sc": 0.0}, "lowest_empty_state_shares": {"O": 0.24, "Si": 0.0, "Hf": 0.04, "V": 0.72, "Sc": 0.0}, "threshold_shift_V": 0.193, "largest_force_left_eV_per_angstrom": 0.111, "dopants": {"Sc": {"effective_coordination_number": 4.64, "oxygen_bond_angstrom": 2.038, "share_of_its_oxygens_on_Si": 0.2, "share_of_its_oxygens_on_Hf": 0.6}, "V": {"effective_coordination_number": 4.09, "oxygen_bond_angstrom": 1.734, "share_of_its_oxygens_on_Si": 0.17, "share_of_its_oxygens_on_Hf": 0.54}}, "Si_O_Si_bridges": 44, "oxygens_on_one_Si": 8, "O_O_bonds": 0}, "structure_from_the_learned_potentials": {"cell_angstrom": [10.5, 10.5, 30.0], "elements": "O O O O Si O O Si O Si O Si O O O O O Si Si O O Si Si Si O Si O O O Si O O O Si Si O O O Si O Si O O Si O Si O O Si O O O O O Si O O O O O O Si O Si Si O O O Si O O Si O O Hf O O O O O Hf O Hf Hf O O O Hf Hf O Hf Hf O O Hf Hf O O O O O O O O O Hf O O Hf Hf O O O O O O O Hf O O O Hf Hf Hf O Hf Hf O O O Hf O O O Hf O O O Hf O Hf O Hf O O O O V V V O Sc O O V O O O V O O O O O O O O O Sc V", "tags": "11101010110011101010101001111111010100000111000000000001100111001111000111221212221211212222211111112212122121221211212111211122221221122111212211111111111111111111111111", "positions_angstrom": [[3.959, 5.71, 12.23], [7.498, 8.255, 9.818], [10.169, 2.484, 12.163], [5.884, 2.443, 5.754], [0.368, 1.149, 12.77], [0.564, 1.267, 5.669], [6.812, 1.843, 12.32], [8.22, 1.629, 8.554], [8.87, 6.086, 9.604], [4.431, 5.271, 10.709], [4.979, 0.571, 7.519], [3.121, 4.092, 7.937], [6.639, 9.754, 11.822], [0.362, 8.694, 10.246], [0.656, 7.974, 12.897], [8.508, 2.124, 5.514], [8.841, 8.224, 11.95], [9.2, 8.319, 6.131], [1.382, 7.893, 9.248], [8.0, 7.351, 5.525], [5.75, 1.004, 10.053], [5.835, 0.018, 8.772], [7.325, 8.312, 11.441], [1.862, 1.843, 9.031], [3.276, 1.653, 5.885], [4.319, 7.799, 9.298], [8.518, 2.072, 10.075], [3.452, 4.75, 9.468], [5.813, 8.519, 14.462], [0.276, 6.408, 13.23], [10.313, 4.016, 9.957], [0.974, 6.32, 9.408], [7.012, 6.582, 7.802], [10.27, 5.591, 10.212], [3.934, 6.487, 6.424], [2.854, 8.162, 9.876], [9.583, 1.3, 7.751], [5.411, 6.386, 5.729], [4.66, 1.943, 6.704], [0.157, 7.94, 5.482], [6.974, 6.236, 6.201], [10.132, 10.368, 12.155], [3.052, 1.749, 10.127], [9.977, 2.582, 10.562], [1.915, 0.639, 7.94], [9.534, 1.0, 6.147], [1.792, 3.168, 8.069], [2.84, 7.321, 5.564], [8.152, 7.243, 8.762], [7.395, 0.229, 8.366], [2.162, 9.77, 5.678], [4.149, 7.168, 7.865], [7.429, 4.682, 5.882], [3.195, 5.057, 6.649], [1.643, 8.293, 6.062], [4.429, 0.841, 12.235], [5.05, 6.66, 10.144], [9.048, 9.944, 5.88], [7.467, 2.858, 7.796], [6.554, 7.134, 12.156], [3.056, 3.205, 12.322], [5.911, 0.668, 11.618], [4.41, 3.12, 7.793], [1.981, 0.748, 6.294], [3.135, 1.714, 11.769], [0.554, 1.587, 9.92], [5.204, 9.123, 9.187], [1.913, 0.915, 12.459], [7.337, 3.072, 6.188], [9.196, 7.953, 7.734], [1.437, 8.235, 7.658], [10.311, 8.822, 11.781], [4.679, 3.905, 17.816], [0.459, 8.761, 20.861], [2.17, 0.601, 24.09], [0.417, 6.999, 24.514], [9.334, 3.701, 15.233], [2.173, 9.847, 22.506], [5.993, 6.488, 18.056], [5.67, 9.855, 22.502], [9.169, 0.602, 24.088], [5.67, 7.328, 22.703], [9.045, 9.975, 20.42], [5.67, 0.604, 24.087], [6.834, 2.318, 18.01], [2.244, 1.304, 19.894], [5.67, 2.078, 22.697], [2.906, 2.82, 17.185], [7.421, 8.441, 22.986], [7.42, 4.559, 24.459], [5.669, 5.854, 24.091], [0.421, 3.187, 22.988], [3.921, 4.558, 24.463], [0.478, 3.314, 20.841], [7.43, 7.722, 18.669], [9.185, 4.495, 20.274], [8.744, 6.203, 19.204], [3.966, 3.718, 20.737], [4.268, 5.696, 15.116], [2.71, 3.338, 15.376], [0.42, 4.557, 24.46], [9.17, 7.323, 22.694], [1.71, 9.079, 18.555], [7.423, 7.001, 24.513], [7.324, 8.519, 20.718], [7.421, 3.191, 22.986], [2.17, 7.32, 22.7], [7.514, 0.656, 20.604], [3.919, 8.439, 22.99], [2.142, 4.846, 20.399], [7.42, 9.809, 24.461], [0.418, 9.807, 24.457], [7.313, 3.66, 20.652], [2.17, 2.07, 22.699], [5.077, 1.292, 19.641], [2.27, 6.604, 19.612], [3.918, 7.0, 24.518], [5.592, 3.216, 19.653], [9.171, 2.073, 22.699], [7.861, 4.318, 13.079], [9.631, 3.356, 18.69], [5.654, 5.309, 16.568], [3.919, 3.19, 22.988], [5.71, 0.743, 17.595], [0.68, 7.005, 17.307], [2.187, 9.877, 20.341], [2.169, 5.85, 24.092], [5.669, 4.606, 22.504], [3.919, 1.75, 24.514], [3.921, 9.808, 24.463], [3.115, 4.518, 13.843], [7.419, 1.752, 24.512], [9.167, 9.851, 22.503], [5.684, 4.198, 11.017], [5.838, 10.102, 20.478], [9.171, 4.6, 22.502], [0.42, 1.748, 24.518], [1.932, 3.756, 18.746], [0.318, 7.259, 19.323], [6.123, 9.495, 18.564], [9.17, 5.853, 24.086], [0.237, 5.775, 20.67], [0.421, 8.436, 22.985], [2.172, 4.599, 22.507], [0.101, 1.222, 14.373], [9.485, 6.227, 14.265], [6.408, 0.203, 15.809], [0.822, 2.139, 19.217], [6.429, 3.539, 12.472], [8.354, 4.958, 14.707], [3.952, 9.138, 20.775], [8.594, 2.897, 17.094], [5.346, 3.721, 13.668], [3.894, 1.139, 17.119], [7.05, 9.208, 15.327], [8.577, 9.708, 14.496], [1.5, 5.612, 13.844], [9.027, 0.897, 16.602], [9.79, 0.079, 15.391], [1.08, 1.797, 17.574], [7.542, 8.282, 16.642], [10.342, 5.789, 11.798], [10.271, 0.866, 19.766], [6.804, 5.987, 14.866], [7.469, 4.439, 16.466], [0.46, 9.468, 15.924], [2.93, 8.156, 16.169], [9.248, 8.738, 18.851], [5.395, 6.724, 13.628], [1.552, 8.422, 16.91]]}, "structure_after_r2SCAN": {"cell_angstrom": [10.5, 10.5, 30.0], "elements": "O O O O Si O O Si O Si O Si O O O O O Si Si O O Si Si Si O Si O O O Si O O O Si Si O O O Si O Si O O Si O Si O O Si O O O O O Si O O O O O O Si O Si Si O O O Si O O Si O O Hf O O O O O Hf O Hf Hf O O O Hf Hf O Hf Hf O O Hf Hf O O O O O O O O O Hf O O Hf Hf O O O O O O O Hf O O O Hf Hf Hf O Hf Hf O O O Hf O O O Hf O O O Hf O Hf O Hf O O O O V V V O Sc O O V O O O V O O O O O O O O O Sc V", "tags": "11101010110011101010101001111111010100000111000000000001100111001111000111221212221211212222211111112212122121221211212111211122221221122111212211111111111111111111111111", "positions_angstrom": [[3.94, 5.758, 12.202], [7.491, 8.275, 9.793], [10.168, 2.543, 12.132], [5.884, 2.443, 5.754], [0.336, 1.206, 12.758], [0.564, 1.267, 5.669], [6.788, 1.852, 12.329], [8.22, 1.629, 8.554], [8.854, 6.089, 9.613], [4.421, 5.288, 10.698], [4.979, 0.571, 7.519], [3.121, 4.092, 7.937], [6.609, 9.765, 11.8], [0.371, 8.758, 10.231], [0.639, 8.013, 12.864], [8.508, 2.124, 5.514], [8.834, 8.273, 11.922], [9.2, 8.319, 6.131], [1.381, 7.923, 9.252], [8.0, 7.351, 5.525], [5.74, 1.02, 10.042], [5.835, 0.018, 8.772], [7.319, 8.336, 11.414], [1.862, 1.843, 9.031], [3.276, 1.653, 5.885], [4.317, 7.804, 9.294], [8.518, 2.092, 10.069], [3.443, 4.756, 9.467], [5.795, 8.664, 14.385], [0.228, 6.459, 13.206], [10.328, 4.038, 9.922], [0.962, 6.358, 9.429], [7.012, 6.582, 7.802], [10.259, 5.607, 10.209], [3.934, 6.487, 6.424], [2.856, 8.168, 9.885], [9.583, 1.3, 7.751], [5.411, 6.386, 5.729], [4.66, 1.943, 6.704], [0.157, 7.94, 5.482], [6.974, 6.236, 6.201], [10.108, 10.419, 12.15], [3.04, 1.755, 10.136], [9.979, 2.61, 10.531], [1.915, 0.639, 7.94], [9.534, 1.0, 6.147], [1.792, 3.168, 8.069], [2.84, 7.321, 5.564], [8.152, 7.243, 8.762], [7.395, 0.229, 8.366], [2.162, 9.77, 5.678], [4.149, 7.168, 7.865], [7.429, 4.682, 5.882], [3.195, 5.057, 6.649], [1.643, 8.293, 6.062], [4.405, 0.853, 12.224], [5.058, 6.664, 10.128], [9.048, 9.944, 5.88], [7.467, 2.858, 7.796], [6.559, 7.146, 12.122], [3.032, 3.236, 12.309], [5.889, 0.685, 11.607], [4.41, 3.12, 7.793], [1.981, 0.748, 6.294], [3.111, 1.737, 11.777], [0.547, 1.594, 9.911], [5.194, 9.13, 9.189], [1.887, 0.952, 12.485], [7.337, 3.072, 6.188], [9.196, 7.953, 7.734], [1.437, 8.235, 7.658], [10.299, 8.877, 11.758], [4.566, 4.028, 17.761], [0.297, 8.971, 20.82], [2.0, 0.889, 24.037], [0.248, 7.288, 24.461], [9.298, 3.808, 15.254], [2.003, 10.136, 22.453], [5.938, 6.57, 18.029], [5.501, 10.143, 22.449], [8.999, 0.89, 24.035], [5.5, 7.616, 22.65], [8.906, 10.214, 20.36], [5.5, 0.893, 24.034], [6.72, 2.43, 17.946], [2.194, 1.613, 19.771], [5.5, 2.366, 22.644], [2.787, 2.969, 17.158], [7.251, 8.73, 22.933], [7.251, 4.847, 24.406], [5.5, 6.142, 24.038], [0.252, 3.475, 22.935], [3.752, 4.847, 24.41], [0.339, 3.546, 20.793], [7.284, 7.903, 18.651], [9.045, 4.706, 20.228], [8.619, 6.403, 19.158], [3.839, 3.94, 20.67], [4.238, 5.784, 15.032], [2.606, 3.46, 15.352], [0.25, 4.845, 24.406], [9.001, 7.611, 22.64], [1.583, 9.306, 18.537], [7.253, 7.29, 24.46], [7.158, 8.738, 20.681], [7.251, 3.48, 22.932], [2.0, 7.608, 22.647], [7.353, 0.856, 20.464], [3.749, 8.728, 22.937], [2.017, 5.077, 20.343], [7.251, 10.098, 24.408], [0.249, 10.095, 24.404], [7.166, 3.885, 20.607], [2.0, 2.358, 22.646], [4.921, 1.468, 19.561], [2.14, 6.826, 19.56], [3.748, 7.288, 24.465], [5.456, 3.386, 19.596], [9.002, 2.361, 22.646], [7.803, 4.363, 13.11], [9.473, 3.471, 18.691], [5.595, 5.42, 16.518], [3.75, 3.479, 22.935], [5.558, 0.883, 17.528], [0.587, 7.194, 17.292], [1.966, 10.207, 20.303], [2.0, 6.139, 24.039], [5.5, 4.894, 22.451], [3.75, 2.038, 24.461], [3.752, 10.097, 24.41], [3.077, 4.592, 13.804], [7.249, 2.04, 24.459], [8.998, 10.139, 22.45], [5.66, 4.21, 11.042], [5.658, 10.28, 20.408], [9.001, 4.888, 22.449], [0.25, 2.037, 24.464], [1.78, 3.984, 18.684], [0.177, 7.486, 19.297], [5.923, 9.63, 18.501], [9.0, 6.141, 24.032], [0.107, 5.986, 20.607], [0.251, 8.725, 22.932], [2.003, 4.887, 22.454], [0.016, 1.328, 14.351], [9.436, 6.311, 14.238], [6.387, 0.335, 15.788], [0.705, 2.394, 19.166], [6.393, 3.547, 12.495], [8.302, 5.044, 14.704], [3.734, 9.43, 20.722], [8.496, 2.954, 17.066], [5.298, 3.703, 13.682], [3.756, 1.282, 17.015], [7.014, 9.339, 15.294], [8.591, 9.763, 14.513], [1.463, 5.68, 13.823], [9.037, 0.95, 16.629], [9.797, 0.156, 15.396], [0.903, 2.023, 17.522], [7.426, 8.402, 16.623], [10.303, 5.796, 11.795], [10.315, 1.008, 19.865], [6.773, 6.13, 14.861], [7.37, 4.486, 16.393], [0.569, 9.608, 15.836], [2.988, 8.2, 16.344], [9.082, 8.953, 18.803], [5.371, 6.848, 13.593], [1.555, 8.556, 16.932]]}, "run_times": ["melt and quench of 2 cells with the learned potential PET-MAD, 64 runs (170 atoms): 3,135 to 6,532 s each on 4 vCPUs (AMD EPYC).", "r²SCAN relaxation, 127 runs (170 atoms): 95 to 1,466 s each on 16 vCPUs (AMD EPYC, Intel Xeon).", "HSE06 single point, 4 runs (170 atoms): 606 to 835 s each on 16 vCPUs (AMD EPYC)."]}